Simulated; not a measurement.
{"fragment": "acac", "formula": "C5H7O2", "abbreviations": {"acac": "acetylacetonate, C5H7O2"}, "face": "Pt(111)", "about": "Part of a network of reactions for the thermal atomic layer deposition of Pt on itself. The slab was cut from the crystal at rev-vdW-DF2's lattice (a = 3.954 Å), and is 6.8 Å thick, with its lowest 50% of atoms held. In rev-vdW-DF2's tests of this slab with Cl, CO and an adatom, a finer k-mesh than the energies' moved an energy of adsorption by up to 0.02 eV (1.5%), a wider cell (where the site was the same) by 0.03 eV (1.7%), and more held layers by 0.04 eV (2.7%), where the percentages are of those energies' mean size.", "method": "Plane-wave PAW DFT. rev-vdW-DF2 made the structures and vibrations, from starts that learned potentials proposed, and r²SCAN+rVV10, optB88-vdW and RPBE are single points on those structures. optB88-vdW is close kin to rev-vdW-DF2, so their agreement shows little, and RPBE has no dispersion, so it binds large fragments too weakly. A star marks what is adsorbed. Each fragment is alone in its cell on a clean face, where a film that grows is crowded and rough. Energies are electronic, with no zero-point energy unless they say so. The slab is Pt76, with its lowest 38 atoms held, in a cell of 1.29 nm² by 25 Å, with a dipole correction. Its k-mesh is 2×2 shifted for structures and 3×3 shifted for energies, which are extrapolated from a Gaussian smearing of 0.2 eV. Each energy had a search for lower electronic states. rev-vdW-DF2's also tested for a magnet, and the other methods have spin only where it found one. Free molecules and solids were relaxed in rev-vdW-DF2 too, in cells and meshes of their own, and each method has one cutoff for them and the slab. Atoms count as bonded within 1.22 times the sum of their covalent radii plus 0.1 Å, and hollows of different stacking aren't told apart. Wavenumbers are with the slab held still, so by the reduced mass the stretch of a bond to one of its atoms is too low, by up to about half where that atom is much the lighter.", "search": "The learned potential PET-MAD relaxed 112 starts, which were made by docking it at random sites. It then tried 96 changes to the lowest. Another learned potential relaxed 144 more starts. DFT relaxed 5 of the proposed structures.", "known_errors": ["Against 9 binding energies of H, O and small molecules on Ru, Rh and Ir, derived from measurements, the mean absolute error was 0.33 eV (29% of the mean size) in rev-vdW-DF2, 0.49 (43%) in r²SCAN+rVV10, 0.33 (29%) in optB88-vdW and 0.29 (25%) in RPBE. In rev-vdW-DF2, all of them were too strong. RPBE's error is mostly that of NH₃ and two alkanes, which it binds too weakly or not at all. In rev-vdW-DF2, 7 differences between them of over 0.2 eV (0.61 on average) were 25% off, and 100% had the right sign. So rev-vdW-DF2 missed our pass mark (0.2 eV and 25%, with differences under 50% off and 85% right in sign). Trends between faces are barely tested. No measured case had a halogen, a precursor or a large ligand, or was on Mo or a compound.", "A random 75 early fragments were searched again, about three times as hard and from another seed. In rev-vdW-DF2 that found a state over 0.1 eV lower (3% of a mean formation energy) in 6 of them, by at most 0.8 eV. The larger ones among them had had about 50 to 65 starts on PET-MAD, where later ones have 112."], "formation_energy_eV": {"reaction": "5 CH4(g) + 2 H2O(g) → acac* + 8.5 H2(g)", "rev-vdW-DF2": 4.83, "r²SCAN+rVV10": 5.15, "optB88-vdW": 4.72, "RPBE": 7.24, "range": "2.52 eV, 46% of their mean size (0.43 eV without RPBE)", "signs": "agree"}, "in_rev-vdW-DF2": {"bonded": "O to 1 Pt (×2); C to 1 Pt (×2)", "bonds_to_the_slab_Å": {"O6–Pt(s)": [2.15], "C7–Pt(s)": [2.09], "C9–Pt(s)": [2.19], "O14–Pt(s)": [2.07]}, "own_bonds_Å": {"C1–C5": 1.5, "C5–O6": 1.26, "C5–C7": 1.47, "C7–C9": 1.54, "C9–C10": 1.52, "C9–O14": 1.34}, "bader_charge_e": -0.32, "bader_charges_e": {"C1": 0.01, "C5": 0.83, "O6": -1.04, "C7": -0.07, "C9": 0.59, "C10": 0.02, "O14": -0.95}, "work_function_eV": {"clean": 5.95, "with_it": 4.92}, "d_band_centre_of_the_bonded_atoms_when_clean_eV": -2.18, "largest_move_of_a_slab_atom_Å": 0.12, "wavenumbers_cm-1": "52 102 127 135 141 197 209 230 241 277 309 391 446 512 567 587 652 745 904 920 953 968 992 1020 1099 1146 1183 1286 1332 1337 1399 1413 1413 1422 1511 2910 2940 2971 2994 3007 3045 3063", "poses_and_their_eV_above_it_on_the_structures_mesh": [["O to 1 Pt (×2); C to 1 Pt (×2)", 0.0], ["O to 1 Pt (×2); C to 1 Pt", 0.06]], "structure_Å": "C1 0.00 0.00 3.91; H2 -1.02 -0.20 4.27; H3 0.74 -0.25 4.69; H4 0.11 1.08 3.70; C5 0.29 -0.76 2.66; O6 -0.64 -1.46 2.17; C7 1.64 -0.67 2.08; H8 2.25 0.08 2.60; C9 2.45 -1.99 2.07; C10 2.11 -3.05 3.11; H11 1.05 -3.33 3.07; H12 2.34 -2.64 4.11; H13 2.73 -3.94 2.95; O14 3.76 -1.74 2.00; Pt(s) -0.67 -1.79 0.05; Pt(s) 1.56 -0.06 0.08; Pt(s) 1.94 -2.85 0.12; Pt(s) 4.25 -1.21 0.06"}, "run_times": ["a search for a fragment's poses with the learned potential PET-MAD (90 atoms): 834 s on 16 vCPUs (AMD EPYC).", "relaxations with a learned potential, and not DFT (90 atoms): 24 s on one shared H100.", "rev-vdW-DF2 relaxation of a slab, 6 runs (76 to 90 atoms): 85 to 476 s each on 16 vCPUs (AMD EPYC, Intel Xeon).", "rev-vdW-DF2 single point on a slab, with a search for lower electronic states, 4 runs (76 to 90 atoms): 26 to 749 s each on 16 vCPUs (AMD EPYC, Intel Xeon).", "r²SCAN+rVV10 single point on a slab, with a search for lower electronic states, 2 runs (76 to 90 atoms): 201 to 869 s each on 16 vCPUs (AMD EPYC, Intel Xeon).", "optB88-vdW single point on a slab, with a search for lower electronic states, 2 runs (76 to 90 atoms): 93 to 106 s each on 16 vCPUs (AMD EPYC).", "RPBE single point on a slab, with a search for lower electronic states, 2 runs (76 to 90 atoms): 61 to 88 s each on 16 vCPUs (AMD EPYC, Intel Xeon).", "rev-vdW-DF2 force constants of an adsorbate by finite differences in the DFT code, 3 runs (90 atoms): 600 to 2,633 s each on 16 vCPUs (AMD EPYC, Intel Xeon)."]}